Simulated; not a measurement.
{"formula": "BaSrCa2Pd", "space_group": "P4/mmm", "property": "magnetic moments under pressure", "method": {"name": "r²SCAN, from cells of slightly less and more volume with the shape and atoms relaxed, at 0 K", "program": "dft", "known_error": "In our tests of r²SCAN on three strongly magnetic metals, the net moment's fall with pressure was within 12% of the measured one in two of them, but three times too small in YFe₂, and in 29 crystals whose d ln m/d ln V was 1 or more, another meta-GGA found no magnetic order in half, and typically differed by a factor of two in the rest."}, "notes": ["The remaining notes are on the crystal's structure and ground state.", "r²SCAN can give a metal moments that are too large, or that the real one lacks, and can choose the wrong order."], "structure": {"cell": {"a": 5.86, "c": 6.052}, "sites": [["Ba", "1a", 0, 0, 0], ["Sr", "1c", 0.5, 0.5, 0], ["Ca", "2e", 0, 0.5, 0.5], ["Pd", "1d", 0.5, 0.5, 0.5]], "relaxed_in": "r²SCAN", "starting_structure": "a calculated one from the Alexandria database"}, "values": {"log_moment_slope_with_log_volume": 0.22, "hydrostatic_bulk_modulus_GPa": 22.0}, "ground_state": {"method": "r²SCAN", "program": "dft", "energy_above_hull_meV_per_atom": 42, "magnetic_order": "ferromagnetic"}, "notes_on_the_results": {"notes": ["With 2% less and more volume (steps of 0.02 in ln V), and the shape and atoms relaxed, in the same magnetic order, the pressure changes by +0.46 and −0.42 GPa, which is a bulk modulus of 22.0 GPa. Each 1% of volume changes a by 0.34% and c by 0.33%.", "The integral of the spin density's size, which is 0.29 μB per atom, changes by −0.66% when squeezed and by +0.23% when stretched, so d ln m/d ln V is 0.22. The net moment changes by +0.009 and −0.010 μB per formula unit."]}, "run_times": {"this_property": ["r²SCAN relaxation in a fixed cell, 5 runs (5 atoms, 432 k-points, spin-polarised, 1 step): 13 to 17 s each on 16 vCPUs (AMD EPYC), summing to 74 s."]}}